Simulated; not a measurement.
{"series": "In adatoms at a B step (with a triangular microfacet) of metals' close-packed faces", "what_changes": "the substrate's metal", "about": "These values are gathered from the members' own records, and the series may have further members that aren't given here. A pair of members is compared in the methods that have both. The methods disagree on it if two put it in opposite orders, each by more than any stated margin, and it's otherwise too close to tell if one is within that margin. Signs are counted likewise. A percentage is null where the mean size is within the margin. Agreement between methods doesn't show that they're right.", "quantities": [{"quantity": "barrier for hopping along the step's foot, in eV", "methods_and_checks": ["Plane-wave PAW in the DFT code. Sites and paths were searched on a learned potential that was corrected to each member's first method, and were converged in every semilocal one, while any hybrid's values are single points. The steps lie only four to six rows apart, and wider terraces weren't tried. That, the slab's thinness and its k-mesh can each move a small value by a large part of itself. A barrier for hopping is the highest saddle on the lowest route that was found from the adatom's lowest site to a copy of it, less that site's energy. Against 5 measured barriers along steps, r²SCAN+rVV10's median error is 35% (0.27 eV), and against 10 measured Ehrlich–Schwoebel barriers it is 0.15 eV (120% of their mean size), with 0.68 eV the worst. PBEsol's are 39% and 136%, and RPBE's 30% and 98%. Always guessing the median measured value would err by 18% and 0.05 eV (44%), so both miss our marks. It was noticed afterwards that one measured descent probably counts from a trap at the step's brink. Counted so, r²SCAN+rVV10's median error falls to 0.10 eV (85%), which still misses. Real steps have kinks, at which descent can be easier."], "members": [{"member": "Mg(0001)", "r²SCAN+rVV10": 0.2, "PBEsol": 0.197, "RPBE": 0.155}, {"member": "Al(111)", "r²SCAN+rVV10": 0.296, "PBEsol": 0.285, "RPBE": 0.21}, {"member": "Co(0001)", "RPBE": 0.126, "r²SCAN+rVV10": 0.171}, {"member": "fcc Co(111)", "note": "Its own record lists a doubt.", "RPBE": 0.127, "r²SCAN+rVV10": 0.245}, {"member": "Ni(111)", "RPBE": 0.182, "r²SCAN+rVV10": 0.236}, {"member": "Cu(111)", "r²SCAN+rVV10": 0.245, "PBEsol": 0.245, "RPBE": 0.175}, {"member": "Zn(0001)", "r²SCAN+rVV10": 0.062, "PBEsol": 0.069, "RPBE": 0.048}, {"member": "Zr(0001)", "note": "Its own record lists a doubt.", "PBEsol": 0.213, "r²SCAN+rVV10": 0.322, "RPBE": 0.223}, {"member": "Ru(0001)", "note": "Its own record lists a doubt.", "PBEsol": 0.327, "r²SCAN+rVV10": 0.309, "RPBE": 0.239}, {"member": "Rh(111)", "note": "Its own record lists a doubt.", "PBEsol": 0.364, "r²SCAN+rVV10": 0.339, "RPBE": 0.264}, {"member": "Pd(111)", "note": "Its own record lists a doubt.", "PBEsol": 0.367, "r²SCAN+rVV10": 0.372, "RPBE": 0.284}, {"member": "Ag(111)", "r²SCAN+rVV10": 0.25, "PBEsol": 0.273, "RPBE": 0.159}, {"member": "Hf(0001)", "note": "Its own record lists a doubt.", "PBEsol": 0.291, "r²SCAN+rVV10": 0.4, "RPBE": 0.279}, {"member": "Re(0001)", "r²SCAN+rVV10": 0.227, "PBEsol": 0.225, "RPBE": 0.134}, {"member": "Os(0001)", "r²SCAN+rVV10": 0.218, "PBEsol": 0.244, "RPBE": 0.146}, {"member": "Ir(111)", "note": "Its own record lists a doubt.", "r²SCAN+rVV10": 0.311, "PBEsol": 0.326, "RPBE": 0.213}, {"member": "Pt(111)", "note": "Its own record lists a doubt.", "PBEsol": 0.296, "r²SCAN+rVV10": 0.277, "RPBE": 0.188}, {"member": "Au(111)", "r²SCAN+rVV10": 0.183, "PBEsol": 0.228, "RPBE": 0.081}], "agreement": {"margin": 0.02, "RPBE against r²SCAN+rVV10": {"on_each_member's_sign": {"agree": 18, "disagree": 0}, "on_each_pair's_order": {"agree": 117, "disagree": 2, "too_close_to_tell": 34}, "mean_difference": -0.0794, "mean_absolute_difference_as_percent_of_the_mean_size": 30.7, "mean_absolute_difference_in_changes_between_members_as_percent_of_their_mean_size": 33.7}, "PBEsol against r²SCAN+rVV10": {"on_each_member's_sign": {"agree": 15, "disagree": 0}, "on_each_pair's_order": {"agree": 72, "disagree": 9, "too_close_to_tell": 24}, "mean_difference": -0.00407, "mean_absolute_difference_as_percent_of_the_mean_size": 10.4, "mean_absolute_difference_in_changes_between_members_as_percent_of_their_mean_size": 45.7}}}, {"quantity": "adsorption energy at the step's foot, in eV", "methods_and_checks": ["Plane-wave PAW in the DFT code. Sites and paths were searched on a learned potential that was corrected to each member's first method, and were converged in every semilocal one, while any hybrid's values are single points. The steps lie only four to six rows apart, and wider terraces weren't tried. That, the slab's thinness and its k-mesh can each move a small value by a large part of itself. An adsorption energy is from the clean slab and the free atom, and is negative where the atom binds. Against 26 measured adsorption energies of metal atoms, nearly all on metals, r²SCAN+rVV10's median error is 26% (0.53 eV; always guessing the measured median gives 15%), and it binds too strongly in 21. That misses our mark of 10%."], "members": [{"member": "Mg(0001)", "r²SCAN+rVV10": -2.816, "PBEsol": -2.882, "RPBE": -2.202}, {"member": "Al(111)", "r²SCAN+rVV10": -2.838, "PBEsol": -2.915, "RPBE": -2.192}, {"member": "Co(0001)", "RPBE": -2.738, "r²SCAN+rVV10": -3.613}, {"member": "fcc Co(111)", "note": "Its own record lists a doubt.", "RPBE": -2.761, "r²SCAN+rVV10": -3.769}, {"member": "Ni(111)", "RPBE": -3.034, "r²SCAN+rVV10": -3.943}, {"member": "Cu(111)", "r²SCAN+rVV10": -3.503, "PBEsol": -3.501, "RPBE": -2.54}, {"member": "Zn(0001)", "r²SCAN+rVV10": -2.675, "PBEsol": -2.703, "RPBE": -1.92}, {"member": "Zr(0001)", "note": "Its own record lists a doubt.", "PBEsol": -3.759, "r²SCAN+rVV10": -3.837, "RPBE": -2.983}, {"member": "Ru(0001)", "note": "Its own record lists a doubt.", "PBEsol": -4.168, "r²SCAN+rVV10": -4.167, "RPBE": -3.149}, {"member": "Rh(111)", "note": "Its own record lists a doubt.", "PBEsol": -4.496, "r²SCAN+rVV10": -4.512, "RPBE": -3.43}, {"member": "Pd(111)", "note": "Its own record lists a doubt.", "PBEsol": -4.728, "r²SCAN+rVV10": -4.721, "RPBE": -3.627}, {"member": "Ag(111)", "r²SCAN+rVV10": -3.134, "PBEsol": -3.206, "RPBE": -2.199}, {"member": "Hf(0001)", "note": "Its own record lists a doubt.", "PBEsol": -3.766, "r²SCAN+rVV10": -3.91, "RPBE": -2.98}, {"member": "Re(0001)", "r²SCAN+rVV10": -3.705, "PBEsol": -3.73, "RPBE": -2.767}, {"member": "Os(0001)", "r²SCAN+rVV10": -4.087, "PBEsol": -4.088, "RPBE": -3.076}, {"member": "Ir(111)", "note": "Its own record lists a doubt.", "r²SCAN+rVV10": -4.554, "PBEsol": -4.488, "RPBE": -3.435}, {"member": "Pt(111)", "note": "Its own record lists a doubt.", "PBEsol": -4.647, "r²SCAN+rVV10": -4.744, "RPBE": -3.596}, {"member": "Au(111)", "r²SCAN+rVV10": -3.635, "PBEsol": -3.674, "RPBE": -2.607}], "agreement": {"margin": 0.02, "all methods": {"on_each_member's_sign": {"agree": 18, "disagree": 0}, "on_each_pair's_order": {"agree": 145, "disagree": 2, "too_close_to_tell": 6}}, "RPBE against r²SCAN+rVV10": {"on_each_member's_sign": {"agree": 18, "disagree": 0}, "on_each_pair's_order": {"agree": 145, "disagree": 2, "too_close_to_tell": 6}, "mean_difference": 0.94, "mean_absolute_difference_as_percent_of_the_mean_size": 24.8, "mean_absolute_difference_in_changes_between_members_as_percent_of_their_mean_size": 23.0}, "PBEsol against r²SCAN+rVV10": {"on_each_member's_sign": {"agree": 15, "disagree": 0}, "on_each_pair's_order": {"agree": 102, "disagree": 1, "too_close_to_tell": 2}, "mean_difference": 0.0058, "mean_absolute_difference_as_percent_of_the_mean_size": 1.3, "mean_absolute_difference_in_changes_between_members_as_percent_of_their_mean_size": 9.0}}}, {"quantity": "Ehrlich–Schwoebel barrier, by a hop, in eV", "methods_and_checks": ["Plane-wave PAW in the DFT code. Sites and paths were searched on a learned potential that was corrected to each member's first method, and were converged in every semilocal one, while any hybrid's values are single points. The steps lie only four to six rows apart, and wider terraces weren't tried. That, the slab's thinness and its k-mesh can each move a small value by a large part of itself. An Ehrlich–Schwoebel barrier is the descent's saddle less that of the terrace's hop. Against 5 measured barriers along steps, r²SCAN+rVV10's median error is 35% (0.27 eV), and against 10 measured Ehrlich–Schwoebel barriers it is 0.15 eV (120% of their mean size), with 0.68 eV the worst. PBEsol's are 39% and 136%, and RPBE's 30% and 98%. Always guessing the median measured value would err by 18% and 0.05 eV (44%), so both miss our marks. It was noticed afterwards that one measured descent probably counts from a trap at the step's brink. Counted so, r²SCAN+rVV10's median error falls to 0.10 eV (85%), which still misses. Real steps have kinks, at which descent can be easier."], "members": [{"member": "Al(111)", "r²SCAN+rVV10": 0.144, "PBEsol": 0.144, "RPBE": 0.037}, {"member": "Co(0001)", "RPBE": 0.295, "r²SCAN+rVV10": 0.363}, {"member": "fcc Co(111)", "note": "Its own record lists a doubt.", "RPBE": 0.303, "r²SCAN+rVV10": 0.433}, {"member": "Ni(111)", "RPBE": 0.284, "r²SCAN+rVV10": 0.303}, {"member": "Cu(111)", "r²SCAN+rVV10": 0.281, "PBEsol": 0.273, "RPBE": 0.206}, {"member": "Zr(0001)", "note": "Its own record lists a doubt.", "PBEsol": 0.764, "r²SCAN+rVV10": 0.64, "RPBE": 0.609}, {"member": "Ru(0001)", "note": "Its own record lists a doubt.", "PBEsol": 0.427, "r²SCAN+rVV10": 0.448, "RPBE": 0.342}, {"member": "Rh(111)", "note": "Its own record lists a doubt.", "PBEsol": 0.342, "r²SCAN+rVV10": 0.369, "RPBE": 0.272}, {"member": "Pd(111)", "note": "Its own record lists a doubt.", "PBEsol": 0.364, "r²SCAN+rVV10": 0.392, "RPBE": 0.27}, {"member": "Ag(111)", "r²SCAN+rVV10": 0.289, "PBEsol": 0.271, "RPBE": 0.187}, {"member": "Hf(0001)", "note": "Its own record lists a doubt.", "PBEsol": 0.662, "r²SCAN+rVV10": 0.637, "RPBE": 0.558}, {"member": "Re(0001)", "r²SCAN+rVV10": 0.188, "PBEsol": 0.203, "RPBE": 0.112}, {"member": "Os(0001)", "r²SCAN+rVV10": 0.232, "PBEsol": 0.209, "RPBE": 0.173}, {"member": "Ir(111)", "note": "Its own record lists a doubt.", "r²SCAN+rVV10": 0.047, "PBEsol": 0.024, "RPBE": 0.019}, {"member": "Pt(111)", "note": "Its own record lists a doubt.", "PBEsol": 0.159, "r²SCAN+rVV10": 0.217, "RPBE": 0.156}, {"member": "Au(111)", "r²SCAN+rVV10": 0.128, "PBEsol": 0.103, "RPBE": 0.085}], "agreement": {"margin": 0.02, "RPBE against r²SCAN+rVV10": {"on_each_member's_sign": {"agree": 15, "disagree": 0, "too_close_to_tell": 1}, "on_each_pair's_order": {"agree": 104, "disagree": 1, "too_close_to_tell": 15}, "mean_difference": -0.0752, "mean_absolute_difference_as_percent_of_the_mean_size": 23.5, "mean_absolute_difference_in_changes_between_members_as_percent_of_their_mean_size": 20.7}, "PBEsol against r²SCAN+rVV10": {"on_each_member's_sign": {"agree": 13, "disagree": 0}, "on_each_pair's_order": {"agree": 71, "disagree": 1, "too_close_to_tell": 6}, "mean_difference": -0.00515, "mean_absolute_difference_as_percent_of_the_mean_size": 9.8, "mean_absolute_difference_in_changes_between_members_as_percent_of_their_mean_size": 19.7}}}, {"quantity": "Ehrlich–Schwoebel barrier, by exchange, in eV", "methods_and_checks": ["Plane-wave PAW in the DFT code. Sites and paths were searched on a learned potential that was corrected to each member's first method, and were converged in every semilocal one, while any hybrid's values are single points. The steps lie only four to six rows apart, and wider terraces weren't tried. That, the slab's thinness and its k-mesh can each move a small value by a large part of itself. An Ehrlich–Schwoebel barrier is the descent's saddle less that of the terrace's hop. Against 5 measured barriers along steps, r²SCAN+rVV10's median error is 35% (0.27 eV), and against 10 measured Ehrlich–Schwoebel barriers it is 0.15 eV (120% of their mean size), with 0.68 eV the worst. PBEsol's are 39% and 136%, and RPBE's 30% and 98%. Always guessing the median measured value would err by 18% and 0.05 eV (44%), so both miss our marks. It was noticed afterwards that one measured descent probably counts from a trap at the step's brink. Counted so, r²SCAN+rVV10's median error falls to 0.10 eV (85%), which still misses. Real steps have kinks, at which descent can be easier."], "members": [{"member": "Al(111)", "r²SCAN+rVV10": 0.191, "PBEsol": 0.122, "RPBE": 0.184}, {"member": "Co(0001)", "RPBE": 0.55, "r²SCAN+rVV10": 0.219}, {"member": "fcc Co(111)", "note": "Its own record lists a doubt.", "RPBE": 0.528, "r²SCAN+rVV10": 0.382}, {"member": "Ni(111)", "RPBE": 0.482, "r²SCAN+rVV10": 0.451}, {"member": "Cu(111)", "r²SCAN+rVV10": 0.186, "PBEsol": 0.176, "RPBE": 0.202}, {"member": "Zr(0001)", "note": "Its own record lists a doubt.", "PBEsol": -0.007, "r²SCAN+rVV10": -0.111, "RPBE": 0.012}, {"member": "Rh(111)", "note": "Its own record lists a doubt.", "PBEsol": 0.684, "r²SCAN+rVV10": 0.602, "RPBE": 0.679}, {"member": "Pd(111)", "note": "Its own record lists a doubt.", "PBEsol": 0.307, "r²SCAN+rVV10": 0.282, "RPBE": 0.295}, {"member": "Ag(111)", "r²SCAN+rVV10": 0.049, "PBEsol": 0.052, "RPBE": 0.063}, {"member": "Hf(0001)", "note": "Its own record lists a doubt.", "PBEsol": 0.172, "r²SCAN+rVV10": 0.178, "RPBE": 0.32}, {"member": "Pt(111)", "note": "Its own record lists a doubt.", "PBEsol": 0.768, "r²SCAN+rVV10": 0.722, "RPBE": 0.799}, {"member": "Au(111)", "r²SCAN+rVV10": 0.118, "PBEsol": 0.123, "RPBE": 0.176}], "agreement": {"margin": 0.02, "RPBE against r²SCAN+rVV10": {"on_each_member's_sign": {"agree": 11, "disagree": 0, "too_close_to_tell": 1}, "on_each_pair's_order": {"agree": 57, "disagree": 5, "too_close_to_tell": 4}, "mean_difference": 0.0851, "mean_absolute_difference_as_percent_of_the_mean_size": 29.6, "mean_absolute_difference_in_changes_between_members_as_percent_of_their_mean_size": 36.5}, "PBEsol against r²SCAN+rVV10": {"on_each_member's_sign": {"agree": 8, "disagree": 0, "too_close_to_tell": 1}, "on_each_pair's_order": {"agree": 32, "disagree": 0, "too_close_to_tell": 4}, "mean_difference": 0.02, "mean_absolute_difference_as_percent_of_the_mean_size": 14.4, "mean_absolute_difference_in_changes_between_members_as_percent_of_their_mean_size": 20.5}}}, {"quantity": "energy at the step's foot, from the terrace, in eV", "methods_and_checks": ["Plane-wave PAW in the DFT code. Sites and paths were searched on a learned potential that was corrected to each member's first method, and were converged in every semilocal one, while any hybrid's values are single points. The steps lie only four to six rows apart, and wider terraces weren't tried. That, the slab's thinness and its k-mesh can each move a small value by a large part of itself. It is negative where the step's foot binds the adatom more strongly than the terrace does. It wasn't checked against measurements."], "members": [{"member": "Al(111)", "r²SCAN+rVV10": -0.493, "PBEsol": -0.505, "RPBE": -0.354}, {"member": "Co(0001)", "RPBE": -0.272, "r²SCAN+rVV10": -0.444}, {"member": "fcc Co(111)", "note": "Its own record lists a doubt.", "RPBE": -0.272, "r²SCAN+rVV10": -0.505}, {"member": "Ni(111)", "RPBE": -0.39, "r²SCAN+rVV10": -0.708}, {"member": "Cu(111)", "r²SCAN+rVV10": -0.605, "PBEsol": -0.595, "RPBE": -0.383}, {"member": "Zr(0001)", "note": "Its own record lists a doubt.", "PBEsol": -0.545, "r²SCAN+rVV10": -0.706, "RPBE": -0.466}, {"member": "Ru(0001)", "note": "Its own record lists a doubt.", "PBEsol": -0.648, "r²SCAN+rVV10": -0.629, "RPBE": -0.439}, {"member": "Rh(111)", "note": "Its own record lists a doubt.", "PBEsol": -0.763, "r²SCAN+rVV10": -0.742, "RPBE": -0.524}, {"member": "Pd(111)", "note": "Its own record lists a doubt.", "PBEsol": -0.757, "r²SCAN+rVV10": -0.777, "RPBE": -0.537}, {"member": "Ag(111)", "r²SCAN+rVV10": -0.582, "PBEsol": -0.596, "RPBE": -0.358}, {"member": "Hf(0001)", "note": "Its own record lists a doubt.", "PBEsol": -0.567, "r²SCAN+rVV10": -0.657, "RPBE": -0.441}, {"member": "Re(0001)", "r²SCAN+rVV10": -0.485, "PBEsol": -0.51, "RPBE": -0.295}, {"member": "Os(0001)", "r²SCAN+rVV10": -0.644, "PBEsol": -0.672, "RPBE": -0.429}, {"member": "Ir(111)", "note": "Its own record lists a doubt.", "r²SCAN+rVV10": -0.867, "PBEsol": -0.866, "RPBE": -0.581}, {"member": "Pt(111)", "note": "Its own record lists a doubt.", "PBEsol": -0.629, "r²SCAN+rVV10": -0.624, "RPBE": -0.369}, {"member": "Au(111)", "r²SCAN+rVV10": -0.469, "PBEsol": -0.51, "RPBE": -0.204}], "agreement": {"margin": 0.02, "RPBE against r²SCAN+rVV10": {"on_each_member's_sign": {"agree": 16, "disagree": 0}, "on_each_pair's_order": {"agree": 99, "disagree": 4, "too_close_to_tell": 17}, "mean_difference": 0.226, "mean_absolute_difference_as_percent_of_the_mean_size": 36.5, "mean_absolute_difference_in_changes_between_members_as_percent_of_their_mean_size": 34.8}, "PBEsol against r²SCAN+rVV10": {"on_each_member's_sign": {"agree": 13, "disagree": 0}, "on_each_pair's_order": {"agree": 58, "disagree": 10, "too_close_to_tell": 10}, "mean_difference": 0.009, "mean_absolute_difference_as_percent_of_the_mean_size": 5.4, "mean_absolute_difference_in_changes_between_members_as_percent_of_their_mean_size": 39.8}}}]}